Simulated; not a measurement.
{"series": "On CuCl₂(001), one Cu atom takes one dmae after another", "what_changes": "their number", "about": "These values are gathered from the members' own records, and the series may have further members that aren't given here. A pair of members is compared in the methods that have both. The methods disagree on it if two put it in opposite orders, each by more than any stated margin, and it's otherwise too close to tell if one is within that margin. Signs are counted likewise. A percentage is null where the mean size is within the margin. Agreement between methods doesn't show that they're right.", "quantities": [{"quantity": "the energy to take up the last ligand from its acid, in eV", "methods_and_checks": ["A model of a step in thermal atomic layer etching. Materials and reagents are varied systematically, so this pair needn't be a known or workable etch. Each value is the energy of its equation's right side less the left, so a large positive one is a very unfavourable step. What isn't in square brackets is a gas. Each gas is the one written molecule, though some would condense or form dimers, as those of Al and Ga do strongly. Plane-wave PAW DFT, with no zero-point terms. Learned potentials proposed the structures, r²SCAN+rVV10 converged them, and any other method is a single point on those. RPBE has no dispersion term, so can put a state that dispersion binds, as it does a large adsorbed molecule, far too high. This sort missed our check against the temperatures at which chlorosilanes and TiCl₄ begin to etch fluoride powders, which tests only an order. Over 17 cases, the energy of an atom's whole removal from one flat face in r²SCAN+rVV10 put 28 of 38 like pairs (74%) in the measured order, where the mark was 75% and chance gives 50%. Those cases rest on seven slabs, and no other ligand or sort of surface was tested. With two or more ligands on the atom, one search alone can miss a far lower form. "], "members": [{"member": "1", "note": "[surface] + Hdmae → [Cu with 1 dmae] + HCl. dmae is 2-dimethylaminoethoxide. RPBE and rev-vdW-DF2 are less sure here.", "r²SCAN+rVV10": 0.09, "HSE06-D3(BJ)": 0.28, "rev-vdW-DF2": 0.1, "RPBE": 0.84}, {"member": "2", "note": "[Cu with 1 dmae] + Hdmae → [Cu with 2 dmae] + HCl. On the surface one dmae is more a radical than an anion. In the surface with 2 dmae on its Cu atom and 2 Cl fewer, the gap has all but closed in r²SCAN+rVV10, and the methods can differ much over that. dmae is 2-dimethylaminoethoxide. HSE06-D3(BJ), RPBE and rev-vdW-DF2 are less sure here. Its own record lists a doubt.", "r²SCAN+rVV10": 0.71, "HSE06-D3(BJ)": 0.92, "rev-vdW-DF2": 0.52, "RPBE": 0.97}], "agreement": {"margin": 0.03, "all methods but RPBE": {"on_each_member's_sign": {"agree": 2, "disagree": 0}, "on_each_pair's_order": {"agree": 1, "disagree": 0}}, "all methods": {"on_each_member's_sign": {"agree": 2, "disagree": 0}, "on_each_pair's_order": {"agree": 1, "disagree": 0}}, "HSE06-D3(BJ) against r²SCAN+rVV10": {"on_each_member's_sign": {"agree": 2, "disagree": 0}, "on_each_pair's_order": {"agree": 1, "disagree": 0}, "mean_difference": 0.2, "mean_absolute_difference_as_percent_of_the_mean_size": 50.0, "mean_absolute_difference_in_changes_between_members_as_percent_of_their_mean_size": 3.2}, "rev-vdW-DF2 against r²SCAN+rVV10": {"on_each_member's_sign": {"agree": 2, "disagree": 0}, "on_each_pair's_order": {"agree": 1, "disagree": 0}, "mean_difference": -0.09, "mean_absolute_difference_as_percent_of_the_mean_size": 25.0, "mean_absolute_difference_in_changes_between_members_as_percent_of_their_mean_size": 32.3}, "RPBE against r²SCAN+rVV10": {"on_each_member's_sign": {"agree": 2, "disagree": 0}, "on_each_pair's_order": {"agree": 1, "disagree": 0}, "mean_difference": 0.505, "mean_absolute_difference_as_percent_of_the_mean_size": 126.3, "mean_absolute_difference_in_changes_between_members_as_percent_of_their_mean_size": 79.0}}}, {"quantity": "the energy for the atom to leave with its ligands, in eV", "methods_and_checks": ["A model of a step in thermal atomic layer etching. Materials and reagents are varied systematically, so this pair needn't be a known or workable etch. Each value is the energy of its equation's right side less the left, so a large positive one is a very unfavourable step. What isn't in square brackets is a gas. Each gas is the one written molecule, though some would condense or form dimers, as those of Al and Ga do strongly. Plane-wave PAW DFT, with no zero-point terms. Learned potentials proposed the structures, r²SCAN+rVV10 converged them, and any other method is a single point on those. RPBE has no dispersion term, so can put a state that dispersion binds, as it does a large adsorbed molecule, far too high. This sort missed our check against the temperatures at which chlorosilanes and TiCl₄ begin to etch fluoride powders, which tests only an order. Over 17 cases, the energy of an atom's whole removal from one flat face in r²SCAN+rVV10 put 28 of 38 like pairs (74%) in the measured order, where the mark was 75% and chance gives 50%. Those cases rest on seven slabs, and no other ligand or sort of surface was tested. With two or more ligands on the atom, one search alone can miss a far lower form. "], "members": [{"member": "1", "note": "[Cu with 1 dmae] → [vacancy] + CuCl(dmae). HSE06-D3(BJ), RPBE and rev-vdW-DF2 are less sure here.", "r²SCAN+rVV10": 3.14, "HSE06-D3(BJ)": 3.17, "rev-vdW-DF2": 2.55, "RPBE": 0.56}, {"member": "2", "note": "[Cu with 2 dmae] → [vacancy] + Cu(dmae)₂. On the surface one dmae is more a radical than an anion. In the surface with 2 dmae on its Cu atom and 2 Cl fewer, the gap has all but closed in r²SCAN+rVV10, and the methods can differ much over that. HSE06-D3(BJ), RPBE and rev-vdW-DF2 are less sure here. Its own record lists a doubt.", "r²SCAN+rVV10": 2.64, "HSE06-D3(BJ)": 2.61, "rev-vdW-DF2": 2.32, "RPBE": 0.29}], "agreement": {"margin": 0.03, "all methods but RPBE": {"on_each_member's_sign": {"agree": 2, "disagree": 0}, "on_each_pair's_order": {"agree": 1, "disagree": 0}}, "all methods": {"on_each_member's_sign": {"agree": 2, "disagree": 0}, "on_each_pair's_order": {"agree": 1, "disagree": 0}}, "HSE06-D3(BJ) against r²SCAN+rVV10": {"on_each_member's_sign": {"agree": 2, "disagree": 0}, "on_each_pair's_order": {"agree": 1, "disagree": 0}, "mean_difference": 0.0, "mean_absolute_difference_as_percent_of_the_mean_size": 1.0, "mean_absolute_difference_in_changes_between_members_as_percent_of_their_mean_size": 12.0}, "rev-vdW-DF2 against r²SCAN+rVV10": {"on_each_member's_sign": {"agree": 2, "disagree": 0}, "on_each_pair's_order": {"agree": 1, "disagree": 0}, "mean_difference": -0.455, "mean_absolute_difference_as_percent_of_the_mean_size": 15.7, "mean_absolute_difference_in_changes_between_members_as_percent_of_their_mean_size": 54.0}, "RPBE against r²SCAN+rVV10": {"on_each_member's_sign": {"agree": 2, "disagree": 0}, "on_each_pair's_order": {"agree": 1, "disagree": 0}, "mean_difference": -2.46, "mean_absolute_difference_as_percent_of_the_mean_size": 85.3, "mean_absolute_difference_in_changes_between_members_as_percent_of_their_mean_size": 46.0}}}, {"quantity": "the energy of the whole removal from this site, in eV", "methods_and_checks": ["A model of a step in thermal atomic layer etching. Materials and reagents are varied systematically, so this pair needn't be a known or workable etch. Each value is the energy of its equation's right side less the left, so a large positive one is a very unfavourable step. What isn't in square brackets is a gas. Each gas is the one written molecule, though some would condense or form dimers, as those of Al and Ga do strongly. Plane-wave PAW DFT, with no zero-point terms. Learned potentials proposed the structures, r²SCAN+rVV10 converged them, and any other method is a single point on those. RPBE has no dispersion term, so can put a state that dispersion binds, as it does a large adsorbed molecule, far too high. This sort missed our check against the temperatures at which chlorosilanes and TiCl₄ begin to etch fluoride powders, which tests only an order. Over 17 cases, the energy of an atom's whole removal from one flat face in r²SCAN+rVV10 put 28 of 38 like pairs (74%) in the measured order, where the mark was 75% and chance gives 50%. Those cases rest on seven slabs, and no other ligand or sort of surface was tested. With two or more ligands on the atom, one search alone can miss a far lower form. "], "members": [{"member": "1", "note": "[surface] + Hdmae → [vacancy] + CuCl(dmae) + HCl. HSE06-D3(BJ), RPBE and rev-vdW-DF2 are less sure here.", "r²SCAN+rVV10": 3.23, "HSE06-D3(BJ)": 3.45, "rev-vdW-DF2": 2.65, "RPBE": 1.4}, {"member": "2", "note": "[surface] + 2 Hdmae → [vacancy] + Cu(dmae)₂ + 2 HCl. HSE06-D3(BJ), RPBE and rev-vdW-DF2 are less sure here. Its own record lists a doubt.", "r²SCAN+rVV10": 3.44, "HSE06-D3(BJ)": 3.81, "rev-vdW-DF2": 2.94, "RPBE": 2.1}], "agreement": {"margin": 0.03, "all methods but RPBE": {"on_each_member's_sign": {"agree": 2, "disagree": 0}, "on_each_pair's_order": {"agree": 1, "disagree": 0}}, "all methods": {"on_each_member's_sign": {"agree": 2, "disagree": 0}, "on_each_pair's_order": {"agree": 1, "disagree": 0}}, "HSE06-D3(BJ) against r²SCAN+rVV10": {"on_each_member's_sign": {"agree": 2, "disagree": 0}, "on_each_pair's_order": {"agree": 1, "disagree": 0}, "mean_difference": 0.295, "mean_absolute_difference_as_percent_of_the_mean_size": 8.8, "mean_absolute_difference_in_changes_between_members_as_percent_of_their_mean_size": 71.4}, "rev-vdW-DF2 against r²SCAN+rVV10": {"on_each_member's_sign": {"agree": 2, "disagree": 0}, "on_each_pair's_order": {"agree": 1, "disagree": 0}, "mean_difference": -0.54, "mean_absolute_difference_as_percent_of_the_mean_size": 16.2, "mean_absolute_difference_in_changes_between_members_as_percent_of_their_mean_size": 38.1}, "RPBE against r²SCAN+rVV10": {"on_each_member's_sign": {"agree": 2, "disagree": 0}, "on_each_pair's_order": {"agree": 1, "disagree": 0}, "mean_difference": -1.58, "mean_absolute_difference_as_percent_of_the_mean_size": 47.5, "mean_absolute_difference_in_changes_between_members_as_percent_of_their_mean_size": 233.3}}}, {"quantity": "the energy of the whole removal from the bulk crystal, in eV", "methods_and_checks": ["A model of a step in thermal atomic layer etching. Materials and reagents are varied systematically, so this pair needn't be a known or workable etch. Each value is the energy of its equation's right side less the left, so a large positive one is a very unfavourable step. What isn't in square brackets is a gas. Each gas is the one written molecule, though some would condense or form dimers, as those of Al and Ga do strongly. Plane-wave PAW DFT, with no zero-point terms. Learned potentials proposed the structures, r²SCAN+rVV10 converged them, and any other method is a single point on those. RPBE has no dispersion term, so can put a state that dispersion binds, as it does a large adsorbed molecule, far too high. This sort missed our check against the temperatures at which chlorosilanes and TiCl₄ begin to etch fluoride powders, which tests only an order. Over 17 cases, the energy of an atom's whole removal from one flat face in r²SCAN+rVV10 put 28 of 38 like pairs (74%) in the measured order, where the mark was 75% and chance gives 50%. Those cases rest on seven slabs, and no other ligand or sort of surface was tested. With two or more ligands on the atom, one search alone can miss a far lower form. "], "members": [{"member": "1", "note": "[Cu's share of the crystal] + Hdmae → CuCl(dmae) + HCl.", "r²SCAN+rVV10": 1.68, "HSE06-D3(BJ)": 1.85, "rev-vdW-DF2": 1.43, "RPBE": 0.67}, {"member": "2", "note": "[Cu's share of the crystal] + 2 Hdmae → Cu(dmae)₂ + 2 HCl. Its own record lists a doubt.", "r²SCAN+rVV10": 1.89, "HSE06-D3(BJ)": 2.21, "rev-vdW-DF2": 1.72, "RPBE": 1.37}], "agreement": {"margin": 0.03, "all methods but RPBE": {"on_each_member's_sign": {"agree": 2, "disagree": 0}, "on_each_pair's_order": {"agree": 1, "disagree": 0}}, "all methods": {"on_each_member's_sign": {"agree": 2, "disagree": 0}, "on_each_pair's_order": {"agree": 1, "disagree": 0}}, "HSE06-D3(BJ) against r²SCAN+rVV10": {"on_each_member's_sign": {"agree": 2, "disagree": 0}, "on_each_pair's_order": {"agree": 1, "disagree": 0}, "mean_difference": 0.245, "mean_absolute_difference_as_percent_of_the_mean_size": 13.7, "mean_absolute_difference_in_changes_between_members_as_percent_of_their_mean_size": 71.4}, "rev-vdW-DF2 against r²SCAN+rVV10": {"on_each_member's_sign": {"agree": 2, "disagree": 0}, "on_each_pair's_order": {"agree": 1, "disagree": 0}, "mean_difference": -0.21, "mean_absolute_difference_as_percent_of_the_mean_size": 11.8, "mean_absolute_difference_in_changes_between_members_as_percent_of_their_mean_size": 38.1}, "RPBE against r²SCAN+rVV10": {"on_each_member's_sign": {"agree": 2, "disagree": 0}, "on_each_pair's_order": {"agree": 1, "disagree": 0}, "mean_difference": -0.765, "mean_absolute_difference_as_percent_of_the_mean_size": 42.9, "mean_absolute_difference_in_changes_between_members_as_percent_of_their_mean_size": 233.3}}}]}